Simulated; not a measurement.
{"formula": "In2O3", "space_group": "Ia-3", "property": "point defect", "of": {"defect": "O vacancy"}, "method": {"name": "DD-RSH-CAM supercell at one k-point, with the atoms relaxed from where r²SCAN left them after a search in PBEsol, and corrected for its size, with r²SCAN's changes of energy in a larger supercell of 160 atoms", "program": "VASP 6.6.1, with our DFT code for the band gap and the permittivities, and pydefect 0.10.1 for the correction", "known_error": "Seven anion vacancies' levels were 0.2 eV from measured ones on average; those tests had no larger supercell and no relaxation in the hybrid."}, "notes": ["Charges from +2 to 0 were calculated, in a supercell of 80 atoms whose images lie 10.2 Å apart. There, at one mean-value k-point, away from Γ, VASP relaxed seven defect structures with PBEsol, and then, with r²SCAN, the best at each charge that the defect held. A relaxation stops, often at its first step in the second functional, once it is predicted to gain under 4 meV more in the first or 8 meV in the second, and that gain is counted. One that runs out of steps may have up to 50 meV left. The size correction (after Kumagai and Oba) uses a static permittivity of 10.5.", "The remaining notes are on the crystal's structure and ground state.", "The gap of an oxide of Zn, Cd, In or tetravalent Sn in r²SCAN is often half the real one."], "caution": "Some of these results are doubtful; see the notes after them.", "structure": {"cell": {"a": 10.158}, "sites": [["In", "8a", 0, 0, 0], ["In", "24d", 0.2839, 0, 0.25], ["O", "48e", 0.0954, 0.1402, 0.6321]], "relaxed_in": "r²SCAN", "starting_structure": "a measured one from the Crystallography Open Database"}, "values": {"host_band_gap_eV": 3.7, "stable_charges": [2, 1, 0], "further_charges_may_be_stable": true, "transition_levels": [{"charges": "+2/+1", "above_valence_band_eV": 3.25, "below_conduction_band_eV": 0.45}, {"charges": "+1/0", "above_valence_band_eV": 3.48, "below_conduction_band_eV": 0.22}], "capture_of_a_carrier": {"charge_before": 1, "captures": "hole", "zero_phonon_line_eV": 3.25, "relaxation_energy_eV": 0.62, "mean_phonon_energy_meV": 49, "huang_rhys_factor": 12.6, "classical_barrier_to_nonradiative_capture_eV": 2.8, "emission_peak_if_radiative_eV": 2.63, "emission_width_at_300_K_eV": 0.48}}, "ground_state": {"method": "r²SCAN", "program": "our DFT code", "energy_above_hull_meV_per_atom": 0, "magnetic_order": "none"}, "notes_on_the_results": {"notes": ["VASP then relaxed the perfect cell and three of the defect's structures in DD-RSH-CAM, on the same lattice. The perfect cell's atoms moved by up to 0.02 Å, which gained 0.05 eV, and the defect's structures were given the same moves beforehand. The valence-band top is the perfect cell's highest level, moved by r²SCAN's step from its k-point to the true top. The gap of 3.70 eV is DD-RSH-CAM's by our DFT code on r²SCAN's structure, plus the 0.01 eV by which relaxing widened it at the cell's k-point. DD-RSH-CAM's share of exact exchange falls from 100% at short range to 23% at long range, which is the inverse of the crystal's electronic permittivity, and is half way between at 0.3 Å.", "With r²SCAN, VASP also relaxed the states that are stable or nearly so in a larger supercell, of 160 atoms whose images lie 14.4 Å apart, and corrected them likewise. That changed their energies by −0.01 eV at +2, +0.01 eV at +1 and +0.01 eV at 0. DD-RSH-CAM wasn't run in that cell, and its energies at those charges are given the same changes.", "As the Fermi level rises through the gap, the defect's charge goes from +2 to +1, then 0. (+2/+1) lies 3.25 eV above the valence-band top and 0.45 eV below the conduction-band bottom. (+1/0) lies 3.48 eV above the valence-band top and 0.22 eV below the conduction-band bottom. No negative state was found to be stable in the gap.", "Counting from the valence-band top, the study from r²SCAN's energies, in HSE06's gap of 2.6 eV, has (+2/+1) at 2.37 eV; (+1/0) at 2.56 eV. That puts (+2/+1) 0.23 eV and (+1/0) 0.03 eV below HSE06's conduction-band bottom.", "At a charge of +2, its 4 nearest In (at first 2.14 to 2.21 Å away) move about 0.2 Å outwards. At a charge of +1, with one unpaired electron, its 4 nearest In (at first 2.14 to 2.21 Å away) move about 0.15 Å outwards. At a charge of 0, its 4 nearest In (at first 2.14 to 2.21 Å away) move about 0.05 Å outwards.", "The defect's own relaxation in DD-RSH-CAM gained 0.03 eV at +2, 0.02 eV at +1 and 0.02 eV at 0.", "At a charge of +1 the defect can capture a hole from the valence-band top, which frees 3.25 eV. The atoms then move, by 2.1 amu^½ Å in mass-weighted distance, and give 0.62 eV to phonons, so the emission peaks at 2.63 eV. Of that relaxation, 0.26 eV is the correction for the cell's size, mostly for the ions' polarisation beyond it. The motion and its forces are only those within the cell. By the forces that set off that motion, the phonons' mean energy is 49 meV, and so the Huang–Rhys factor is 13. That makes the band 0.41 eV wide at half its height in the cold, and 0.48 eV at 300 K. The two states' parabolas cross 2.8 eV up, which is the classical barrier to capture without light. Any error in DD-RSH-CAM's gap passes into these energies. Stiff modes rule the phonons' mean energy, so the Huang–Rhys factor is a lower bound. This hybrid's light wasn't checked against measurement.", "No run was made at a negative charge, since the search stops where PBEsol shows no level of the defect's own for more electrons, so such a state isn't ruled out.", "The charge +1 is stable by only 0.11 eV, which is within this method's error, so it may not be stable at all. In our tests on nine oxides of Zn, Cd or main-group metals, DD-RSH-CAM's gap was always wider than the measured one, by 0.7 eV on average. So this gap may be too wide, and levels may lie nearer one edge or both than is given."]}, "run_times": {"this_property": ["Our DFT code, r²SCAN DFPT permittivity and Born charges with their ground state (40 atoms, 3×3×3 k-mesh, 3×3×3 k-mesh for the density and further k-points of its own for the field's response): 66 s on 16 vCPUs (AMD EPYC).", "Our DFT code, RPA@r²SCAN dielectric matrix at one q-point with its ground state (40 atoms, 1 k-point, 2,186 empty bands, 100 eV screening cutoff): 75 s on 16 vCPUs (AMD EPYC).", "Our DFT code, DD-RSH-CAM single point (40 atoms, 3×3×3 k-mesh): 2.2 min on 16 vCPUs (AMD EPYC).", "Our DFT code, DD-RSH-CAM's screened stand-in single point with band energies (40 atoms, 3×3×3 k-mesh, bands at 4 k-points): 3.5 min on 32 vCPUs (AMD EPYC).", "Our DFT code, r²SCAN single point (40 atoms, 3×3×3 k-mesh): 7 s on 4 vCPUs (AMD EPYC).", "Our DFT code, HSE06 single point with band energies (40 atoms, 3×3×3 k-mesh, bands at 4 k-points): 1.7 min on 32 vCPUs (AMD EPYC).", "Our DFT code, r²SCAN single point with band energies (40 atoms, 32 k-points, bands at 4 k-points): 18 s on 4 vCPUs (AMD EPYC).", "Our DFT code, r²SCAN DFPT Γ-point phonons, permittivity and Born charges with their ground state (40 atoms, 3×3×3 k-mesh, 3×3×3 k-mesh for the density and further k-points of its own for the field's response): 2.6 min on 16 vCPUs (AMD EPYC).", "pydefect, finite-size charge corrections, 12 runs: 2 to 3 s each on 4 vCPUs, summing to 27 s.", "Its runs, timed or not, include those on the perfect crystal, and the semilocal search for the defect's structures."]}}